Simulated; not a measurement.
{"film": "amorphous In–Ga–Zn oxide (In:Ga:Zn = 2:1:1)", "defect": "one added H", "method": "Plane-wave PAW DFT in VASP 6.6.1, with the potentials In_d, Ga_d_GW, Zn, O and H, at 450 eV, in a periodic amorphous cell of about 72 metal atoms, made self-consistent at the one k-point (¼, ¼, ¼). Each run begins with a rough one in PBEsol, which in a charged cell gives a BRMIX warning, as it starts from neutral atoms. Every run is a single point at a structure that r²SCAN relaxed in our DFT code, in a cell that a learned potential had quenched. A defect's structure is a minimum from a search about one site. It needn't be the lowest there, nor its charge the stable one. The cell has one defect for about 100 O, and a uniform background cancels any charge. Its O are matched to the perfect film's by the least movement, which also names any vacant site, and a distance from the defect is from the nearest of that site and its H. r²SCAN and LAK are meta-GGAs, and HSE06 is a screened hybrid. A quadrupole coupling, as NMR sees it, is C_Q = eQV_zz/h, where V_zz is the largest principal value in size of the electric field gradient at the nucleus, with the atoms at rest and no spin. η is that tensor's asymmetry, from 0 to 1, and near 1 the sign of C_Q means little. Q is 2.85783 for ²H, −25.58 for ¹⁷O, 772 for ¹¹⁵In, 107 for ⁷¹Ga and 122 for ⁶⁷Zn, in mb (Pyykkö, Mol. Phys. 116, 1328, 2018), the last good to 8%. The cores are frozen, so their polarisation is left out. The atoms described are any H, any hydroxyl's O, the nearest metal to any H on metal and, where electrons are trapped, the nearby metal or pair of metals whose spheres gain most s electrons in r²SCAN. Beside an H, those must also match the metals that hold the electrons in our DFT code. If that leaves no O or no metal, the most changed one is added, which is that within 4 Å whose 1s level the defect moves most, up or down. In, Ga and Zn count as bonded to O within 2.65, 2.35 and 2.5 Å, and to H within 2.45, 2.2 and 2.25, and H to O within 1.3.", "film's_making": "The film is modelled by 8 cubic, periodic and stoichiometric cells of 171 atoms, with no surface and no hydrogen of their own. A learned potential cooled each from a melt, at 10 K/ps from 1,900 to 700 K, at no pressure. r²SCAN relaxed the cells to zero pressure, though a cube keeps a shear stress of about 1 GPa, and aged them: it put a vacancy (neutral, and +2) or a proton at each O, or a hydride beside each metal atom, relaxed, undid that and relaxed again, and kept any form that was over 0.04 eV lower with no O–O or metal–metal bond. A wider search can still find lower ones. A sputtered or ALD film isn't made so, and its structure may differ.", "known_errors": "Against PySCF's r²SCAN with all electrons in 11 small molecules, the gradients at In, Ga and Zn were on average 10 to 12% too small with the usual potentials, and 2 to 4% with semicore ones, which free the next s and p shells. With either they were about 4% too small at O, and 3% too large at H. In four cells of amorphous InGaZnO₄, semicore potentials raised In's by 10%, Ga's by 9% and Zn's by 4%. No value here is corrected for that. In five defects' cells with the usual potentials, a cutoff of 600 eV or four k-points moved an element's in r²SCAN by under 1% on average. No larger cell was tried, and no second code has repeated a film.", "lab_check": "Against seven measured couplings of Zn, Ga and O in crystalline oxides and hydroxides, r²SCAN's median miss was 20%, which misses our bar of 15%, LAK's 20% and HSE06's 18%. r²SCAN's were 20 to 26% too small at three Ga, 43% at the one Zn, and up to 17% too large at three O. With semicore potentials, which we tried afterwards, its median miss was 18%. We found none at In or H, or in a film.", "series": "Quadrupole couplings: added H atoms in amorphous In–Ga–Zn oxide (In:Ga:Zn = 2:1:1)", "cell": {"name": "cell 8, site 126", "atoms_with_no_defect": "In36 Ga18 Zn18 O99", "side_Å": 12.94, "film's_density_g/cm³": 6.1}, "charge": "−1", "hydrogen_is": "a hydroxyl", "atoms_within_4_Å_of_the_defect_or_described_below,_by_their_numbers_in_this_cell,_xyz_in_Å": "H 171: 0.00 0.00 0.00; O 112: -0.69 0.69 0.10; O 76: 1.12 -1.31 0.11; Ga 39: -2.22 -0.02 0.99; O 145: 1.44 1.59 -1.26; In 9: 2.43 0.49 0.26; O 138: -1.03 -1.02 2.22; Ga 40: 0.51 -1.95 1.75; O 116: 1.35 1.38 1.85; Zn 67: -0.48 1.91 1.85; In 7: -1.23 -2.17 -1.07; O 149: -0.99 -0.43 -2.49; Zn 54: 0.77 0.52 -2.75; Ga 51: 0.15 2.83 -0.87; Ga 42: -2.26 0.93 -1.97; O 126: -3.20 0.05 -0.67; O 82: -1.53 2.56 -1.63; O 135: -2.44 1.75 1.67; In 11: 2.28 -2.36 -1.56; O 89: -0.50 3.62 0.77; O 74: 0.42 -3.46 -1.75; O 141: 3.68 -0.71 -1.14; O 120: 1.48 -1.58 3.30; O 142: 1.89 -1.07 -3.33; Zn 59: -3.05 -2.67 0.73", "about_this_form": ["Its H is bonded as at charge +1, and metals nearby trap the two further electrons. Except in Ga-rich films with no In, such forms nearly always lie over their site's form at +1 in HSE06, even with the Fermi level at the conduction edge.", "The film doesn't go back once this defect is undone, so its changes include a lasting rearrangement."], "nuclei": [{"nucleus": "²H of atom 171", "is": "a hydroxyl's H", "neighbours_(and_how_many_O_each_metal_has)": "nearest O at 0.977 and 1.73 Å; its O has Ga at 1.91 Å (5 O), Zn at 2.15 Å (4 O)", "C_Q_MHz": {"r²SCAN": 0.241, "LAK": 0.239, "HSE06": 0.242}, "η": {"r²SCAN": 0.07, "LAK": 0.07, "HSE06": 0.07}}, {"nucleus": "¹⁷O of atom 112", "is": "a hydroxyl's O", "neighbours_(and_how_many_O_each_metal_has)": "Ga at 1.91 Å (5 O), Zn at 2.15 Å (4 O); H at 0.977 Å", "from_the_defect_Å": 0.98, "in_the_perfect_film": "Zn at 1.96 Å (4 O), Ga at 1.98 Å (5 O), In at 2.00 Å (5 O), Ga at 2.16 Å (5 O)", "moved_from_there_Å": 2.83, "in_the_perfect_film_in_r²SCAN": {"C_Q_MHz": -1.42, "η": 0.95}, "C_Q_MHz": {"r²SCAN": -5.39, "LAK": -5.72, "HSE06": -5.4}, "η": {"r²SCAN": 0.7, "LAK": 0.62, "HSE06": 0.71}}, {"nucleus": "¹¹⁵In of atom 7", "is": "a metal with a share of the trapped electrons", "neighbours": "O at 2.19, 2.20 and 2.26 Å; nearest metal Zn at 2.61 Å", "from_the_defect_Å": 2.71, "in_the_perfect_film": "O at 2.00, 2.07, 2.13, 2.16 and 2.36 Å; nearest metal Zn at 3.19 Å", "moved_from_there_Å": 0.52, "s_electrons_gained_in_r²SCAN": 0.21, "in_the_perfect_film_in_r²SCAN": {"C_Q_MHz": -221, "η": 0.58}, "C_Q_MHz": {"r²SCAN": -355, "LAK": -375, "HSE06": -378}, "η": {"r²SCAN": 0.16, "LAK": 0.15, "HSE06": 0.16}}, {"nucleus": "⁶⁷Zn of atom 59", "is": "a metal with a share of the trapped electrons", "neighbours": "O at 1.94, 1.95 and 2.20 Å; nearest metal In at 2.61 Å", "from_the_defect_Å": 4.12, "in_the_perfect_film": "O at 1.91, 1.95, 1.96 and 2.12 Å; nearest metal Ga at 2.76 Å", "moved_from_there_Å": 0.61, "s_electrons_gained_in_r²SCAN": 0.05, "in_the_perfect_film_in_r²SCAN": {"C_Q_MHz": -22.3, "η": 0.94}, "C_Q_MHz": {"r²SCAN": -23.2, "LAK": 24.2, "HSE06": 24.1}, "η": {"r²SCAN": 1.0, "LAK": 0.89, "HSE06": 0.94}}], "other_atoms_within_4_Å": {"columns": "the atom (and its neighbours), its distance from the defect in Å, C_Q in MHz in the perfect film in r²SCAN, the same here in r²SCAN, LAK and HSE06, and η here in r²SCAN", "rows": ["O 76 (In2Ga, was In3Ga) 1.73 3.46 -3.74 -3.64 -3.84 0.79", "Ga 39 (5 O) 2.43 9.0 -15.8 -15.8 -16.2 0.62", "O 145 (InGaZn) 2.49 5.20 5.36 5.08 5.48 0.56", "In 9 (6 O) 2.50 -91 -75 -73 -79 0.71", "O 138 (Ga2Zn, was InGa2Zn) 2.65 1.49 -3.15 -3.05 -3.26 0.83", "Ga 40 (4 O, was 5 O) 2.67 11.2 10.1 10.2 10.5 0.32", "O 116 (InGaZn) 2.67 5.41 5.48 5.17 5.66 0.33", "Zn 67 (4 O) 2.71 -31.1 -29.8 -30.2 -31.3 0.76", "O 149 (In2GaZn) 2.71 -1.98 1.84 1.80 1.86 0.27", "Zn 54 (4 O) 2.91 13.7 10.8 11.0 11.3 0.59", "Ga 51 (4 O) 2.97 -17.5 -17.5 -17.7 -18.4 0.40", "Ga 42 (4 O) 3.14 22.8 -16.2 -16.3 -16.7 0.80", "O 126 (InGa2) 3.27 4.48 4.14 3.90 4.38 0.59", "O 82 (InGa2) 3.41 -4.62 -4.02 -3.82 -4.14 0.46", "O 135 (InGaZn2, was InGaZn) 3.44 4.04 3.46 3.31 3.49 0.21", "In 11 (6 O) 3.63 53 43 43 46 0.85", "O 89 (In2GaZn) 3.74 -2.92 -2.72 -2.73 -2.77 0.93", "O 74 (In3Ga) 3.90 -2.04 1.46 1.42 1.54 0.46", "O 141 (In2GaZn) 3.92 -2.13 -1.99 -1.87 -2.11 0.29", "O 120 (InGa2) 3.94 6.13 6.32 5.92 6.51 0.13", "O 142 (In2Zn2) 3.98 -1.65 -1.90 -1.75 -2.11 0.71"]}, "run_times": ["r²SCAN ground state, with core levels and field gradients, in VASP, 2 runs (171 to 172 atoms): 549 to 1,074 s each on 16 vCPUs (Intel Xeon).", "LAK ground state, with core levels and field gradients, in VASP (172 atoms): 1,360 s on 16 vCPUs (Intel Xeon).", "HSE06 ground state, with core levels and field gradients, in VASP (172 atoms): 4,201 s on 16 vCPUs (Intel Xeon)."]}